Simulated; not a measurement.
{"material": "amorphous SiO₂/largely crystalline HfO₂ with an oxide layer of 50% La and 50% U", "family": "dipole layers between amorphous silica and largely crystalline hafnia", "design": {"dopant": "U", "codopant": "La", "share": 50}, "added_cations_1e14_per_cm2": {"La": 3.63, "U": 3.63}, "method": "Learned potentials made this structure. NEP89 quenched the two films, and PET-MAD relaxed them, and then, with every mass set to 25 u, melted the middle of the stack at 5000 K, held it at 3200 K for 4.5 ps, cooled it to 1400 K in 9 ps and then to 100 K, and relaxed it. r²SCAN at 500 eV (PAW, Γ point, dipole correction) then relaxed it for up to 12 steps, towards 0.12 eV/Å. Atoms tagged 0 stayed where the potentials put them, and those tagged 2 moved as one body. The undoped stacks' and crystalline oxides' values were calculated beforehand in the DFT code, with the same PAW files. A threshold shift is the vacuum step of a blank, which is the same stack with a layer of HfO₂, less this stack's.", "check_against_measurements": "This method missed its check: for six elements, differences between mean shifts were 0.32 V off, where 0.25 was allowed and predicting no change gives 0.44. That supports a large change's direction, and not its size. The other quantities are unchecked. No measured shift was compared for U.", "limits": "There is no silicon channel, gate metal or fixed charge, and the layer was put at the interface by hand. The potentials have no explicit long-range electrostatics. PET-MAD's energies favour large dipoles more than r²SCAN's do, so it probably exaggerates differences between layers. The slab's free faces can set its gap. The melt's height is fixed by an assumed volume for each oxide, which the added thickness mostly repeats.", "note": "This is one small glass. Its step scatters from glass to glass by 0.6 to 1.2 V, depending on the layer, so only the mean of many is a prediction. A state's shares are as the DFT code divides it among the atoms, and another division would give other shares.", "zero_of_the_shifts": "The blank only adds HfO₂ to HfO₂, which should shift nothing, yet its vacuum step lies 0.26 ± 0.05 V from that of the stack with no layer, for an unknown cause. So the zero of these shifts is unsure by about that much, and those from the blank were mostly more negative than the measured ones.", "threshold_shift_of_all_cells_V": {"mean": -0.339, "standard_error": 0.064, "cells": 125, "mean_from_the_stack_with_no_layer": -0.081}, "r2SCAN": {"vacuum_step_hafnia_less_silica_eV": -1.288, "slab_gap_eV": 1.496, "highest_filled_state_shares": {"O": 0.94, "Si": 0.0, "Hf": 0.06, "La": 0.0, "U": 0.0}, "lowest_empty_state_shares": {"O": 0.09, "Si": 0.0, "Hf": 0.0, "La": 0.0, "U": 0.91}, "threshold_shift_V": 0.272, "largest_force_left_eV_per_angstrom": 0.421, "dopants": {"La": {"effective_coordination_number": 4.91, "oxygen_bond_angstrom": 2.422, "share_of_its_oxygens_on_Si": 0.59, "share_of_its_oxygens_on_Hf": 0.12}, "U": {"effective_coordination_number": 4.88, "oxygen_bond_angstrom": 2.044, "share_of_its_oxygens_on_Si": 0.48, "share_of_its_oxygens_on_Hf": 0.33}}, "Si_O_Si_bridges": 35, "oxygens_on_one_Si": 26, "O_O_bonds": 0}, "structure_from_the_learned_potentials": {"cell_angstrom": [10.5, 10.5, 30.0], "elements": "O Si O O O Si Si Si Si O O Si O O O O Si O O O O O O Si O Si O O O O O Si O O O O Si O O Si O O Si O Si Si O O O Si Si Si Si O Si Si O Si O O O Si Si O O O O O O O O O O Hf O O O Hf Hf Hf O O O Hf O O O O Hf Hf Hf Hf O Hf Hf O O O O O Hf Hf O O O Hf Hf Hf O O O O O O O Hf O O O O O O O Hf O O Hf Hf Hf O O Hf O O O O Hf O O O O O O Hf O La O O O La O U O O O O O La O La O O O U O O O U O U", "tags": "10011101111111000001100011010111011110101011100001010001110100000111000122221112212121111111212211222121222122221112111221121212211122112211221211111111111111111111111111", "positions_angstrom": [[5.656, 8.573, 12.204], [4.524, 10.298, 5.852], [1.972, 4.996, 6.398], [5.43, 9.379, 9.705], [1.747, 4.811, 10.662], [4.004, 2.055, 11.791], [3.104, 3.962, 6.968], [1.682, 5.296, 15.266], [7.907, 8.814, 15.486], [1.042, 8.329, 10.233], [2.752, 8.384, 12.085], [2.067, 9.374, 10.972], [4.6, 0.56, 11.659], [6.948, 4.863, 10.829], [4.598, 0.019, 7.49], [3.506, 0.895, 5.189], [0.924, 6.164, 6.863], [7.426, 4.479, 6.245], [9.435, 8.549, 8.562], [8.225, 8.063, 16.932], [7.058, 0.116, 11.384], [1.912, 10.171, 6.794], [0.801, 6.593, 8.432], [9.848, 1.529, 6.196], [0.48, 6.239, 15.925], [3.785, 9.773, 17.334], [3.828, 8.836, 5.628], [7.526, 2.48, 10.03], [4.62, 3.964, 6.301], [5.758, 6.973, 17.824], [3.391, 2.714, 10.423], [10.385, 7.542, 9.397], [3.237, 8.404, 8.146], [9.005, 1.561, 12.146], [5.243, 3.112, 12.129], [2.976, 1.958, 13.017], [5.639, 9.876, 11.266], [7.57, 10.186, 7.445], [5.539, 6.903, 20.906], [2.565, 8.672, 6.672], [1.105, 1.142, 16.8], [9.697, 3.078, 6.603], [8.14, 1.194, 10.857], [7.216, 7.79, 14.464], [5.527, 4.657, 11.705], [2.15, 1.126, 6.072], [9.974, 0.565, 7.509], [9.91, 5.659, 6.479], [6.497, 2.114, 6.832], [3.116, 4.302, 10.041], [7.138, 0.727, 6.262], [0.061, 0.853, 17.982], [8.919, 4.444, 6.951], [8.658, 4.427, 8.57], [4.135, 9.626, 8.775], [7.358, 3.997, 9.474], [5.725, 5.535, 13.053], [0.354, 6.621, 17.497], [6.092, 4.233, 8.447], [2.993, 10.134, 9.854], [2.488, 2.455, 6.968], [8.942, 10.105, 8.328], [6.124, 3.7, 6.904], [1.508, 7.546, 6.189], [8.492, 1.073, 5.417], [4.312, 5.175, 10.788], [8.938, 0.295, 9.772], [9.544, 6.743, 10.498], [3.309, 4.565, 8.433], [6.03, 0.002, 5.316], [0.724, 1.404, 5.339], [2.375, 6.138, 14.032], [3.745, 3.037, 22.993], [5.495, 4.154, 23.274], [0.248, 5.564, 22.793], [5.488, 5.525, 24.743], [7.686, 7.341, 19.533], [7.214, 5.666, 20.706], [5.812, 8.372, 19.453], [7.248, 1.571, 24.384], [7.245, 0.314, 22.802], [1.943, 1.704, 20.933], [1.994, 0.275, 24.756], [3.692, 5.889, 20.739], [7.242, 8.288, 22.985], [8.794, 1.912, 21.223], [2.072, 9.535, 21.188], [9.166, 0.074, 17.583], [9.159, 8.818, 18.955], [3.437, 0.532, 20.664], [0.436, 5.704, 20.667], [5.473, 3.409, 19.132], [3.733, 5.565, 22.793], [7.6, 6.116, 17.463], [8.998, 4.153, 23.277], [8.992, 5.528, 24.744], [3.445, 8.292, 16.671], [4.084, 4.905, 18.956], [9.0, 0.275, 24.754], [5.495, 0.276, 24.757], [5.492, 9.406, 23.284], [1.717, 8.387, 19.569], [3.742, 0.313, 22.8], [5.29, 9.83, 17.96], [0.247, 3.038, 22.995], [3.738, 6.816, 24.378], [1.995, 4.155, 23.281], [0.049, 1.1, 20.8], [0.247, 0.316, 22.796], [0.241, 8.29, 22.988], [5.499, 2.718, 24.804], [1.987, 7.968, 24.808], [8.204, 2.15, 16.38], [2.926, 10.057, 18.733], [10.351, 2.073, 18.989], [3.746, 1.568, 24.384], [7.341, 9.841, 19.118], [8.969, 9.835, 21.012], [6.614, 2.795, 14.401], [1.998, 2.718, 24.811], [5.493, 7.966, 24.806], [3.751, 0.394, 16.181], [5.6, 4.329, 21.098], [7.24, 6.818, 24.373], [1.774, 10.285, 14.405], [7.238, 5.564, 22.789], [3.772, 6.426, 17.546], [8.993, 9.406, 23.28], [0.247, 1.567, 24.384], [9.075, 4.91, 21.097], [7.05, 4.752, 18.9], [7.368, 0.626, 20.749], [7.249, 3.039, 22.99], [8.988, 7.968, 24.805], [4.782, 1.842, 20.075], [2.015, 4.51, 21.116], [1.991, 9.406, 23.281], [3.74, 8.289, 22.994], [9.194, 9.613, 14.877], [0.38, 10.185, 19.23], [1.992, 5.526, 24.755], [8.996, 2.718, 24.811], [2.035, 6.982, 21.078], [0.241, 6.82, 24.378], [1.001, 3.908, 14.783], [4.24, 7.686, 13.811], [7.521, 4.95, 15.836], [4.919, 5.768, 15.71], [9.542, 5.875, 18.083], [7.901, 6.987, 12.344], [0.077, 1.569, 14.145], [2.323, 1.541, 15.02], [9.41, 5.466, 13.09], [6.872, 10.084, 15.781], [1.581, 6.276, 18.565], [1.164, 0.023, 11.685], [5.49, 9.768, 21.046], [0.937, 6.322, 12.07], [2.682, 5.14, 16.497], [9.22, 3.579, 14.375], [3.589, 2.979, 15.31], [10.33, 7.63, 20.176], [9.855, 8.653, 12.547], [5.608, 4.081, 15.201], [3.717, 7.604, 19.316], [5.609, 2.913, 17.133], [0.328, 8.235, 17.729], [7.058, 0.953, 17.274], [7.126, 1.918, 19.064], [10.273, 10.377, 13.255]]}, "structure_after_r2SCAN": {"cell_angstrom": [10.5, 10.5, 30.0], "elements": "O Si O O O Si Si Si Si O O Si O O O O Si O O O O O O Si O Si O O O O O Si O O O O Si O O Si O O Si O Si Si O O O Si Si Si Si O Si Si O Si O O O Si Si O O O O O O O O O O Hf O O O Hf Hf Hf O O O Hf O O O O Hf Hf Hf Hf O Hf Hf O O O O O Hf Hf O O O Hf Hf Hf O O O O O O O Hf O O O O O O O Hf O O Hf Hf Hf O O Hf O O O O Hf O O O O O O Hf O La O O O La O U O O O O O La O La O O O U O O O U O U", "tags": "10011101111111000001100011010111011110101011100001010001110100000111000122221112212121111111212211222121222122221112111221121212211122112211221211111111111111111111111111", "positions_angstrom": [[5.562, 8.808, 12.423], [4.524, 10.298, 5.852], [1.972, 4.996, 6.398], [5.351, 9.386, 9.816], [1.948, 4.993, 10.751], [4.162, 2.253, 11.737], [3.104, 3.962, 6.968], [2.015, 5.953, 15.314], [8.372, 9.541, 15.487], [1.082, 8.552, 10.051], [2.605, 8.819, 11.995], [1.989, 9.691, 10.767], [4.546, 0.681, 11.742], [7.115, 4.897, 10.784], [4.598, 0.019, 7.49], [3.506, 0.895, 5.189], [0.924, 6.164, 6.863], [7.426, 4.479, 6.245], [9.435, 8.549, 8.562], [8.612, 8.849, 16.961], [7.019, 0.192, 11.384], [1.912, 10.171, 6.794], [0.801, 6.593, 8.432], [9.848, 1.529, 6.196], [0.82, 6.901, 15.969], [4.121, 10.52, 17.227], [3.828, 8.836, 5.628], [7.525, 2.463, 9.979], [4.62, 3.964, 6.301], [6.15, 7.736, 17.759], [3.552, 2.838, 10.366], [10.44, 7.609, 9.38], [3.237, 8.404, 8.146], [9.041, 1.586, 12.102], [5.465, 3.188, 12.086], [3.073, 2.42, 12.915], [5.588, 9.979, 11.339], [7.57, 10.186, 7.445], [5.929, 7.726, 20.826], [2.565, 8.672, 6.672], [1.389, 1.901, 16.66], [9.697, 3.078, 6.603], [8.139, 1.209, 10.828], [7.774, 8.441, 14.503], [5.745, 4.755, 11.696], [2.15, 1.126, 6.072], [9.974, 0.565, 7.509], [9.91, 5.659, 6.479], [6.497, 2.114, 6.832], [3.262, 4.434, 10.054], [7.138, 0.727, 6.262], [0.417, 1.636, 17.921], [8.919, 4.444, 6.951], [8.658, 4.427, 8.57], [4.135, 9.626, 8.775], [7.374, 3.993, 9.452], [6.061, 5.62, 13.03], [0.709, 7.399, 17.509], [6.092, 4.233, 8.447], [3.01, 10.347, 9.699], [2.488, 2.455, 6.968], [8.942, 10.105, 8.328], [6.124, 3.7, 6.904], [1.508, 7.546, 6.189], [8.492, 1.073, 5.417], [4.516, 5.259, 10.774], [8.919, 0.261, 9.784], [9.691, 6.912, 10.605], [3.309, 4.565, 8.433], [6.03, 0.002, 5.316], [0.724, 1.404, 5.339], [2.593, 6.832, 14.059], [4.167, 3.925, 22.917], [5.917, 5.041, 23.198], [0.67, 6.451, 22.716], [5.911, 6.412, 24.667], [8.057, 8.2, 19.512], [7.629, 6.517, 20.643], [6.175, 9.182, 19.386], [7.67, 2.458, 24.308], [7.668, 1.202, 22.726], [2.387, 2.558, 20.766], [2.416, 1.162, 24.68], [4.086, 6.73, 20.675], [7.665, 9.175, 22.909], [9.185, 2.761, 21.105], [2.525, 10.406, 21.102], [9.531, 0.84, 17.543], [9.531, 9.627, 18.938], [3.875, 1.387, 20.6], [0.843, 6.552, 20.601], [5.927, 4.208, 19.128], [4.156, 6.452, 22.717], [7.969, 6.883, 17.361], [9.421, 5.04, 23.201], [9.414, 6.415, 24.668], [3.752, 9.016, 16.619], [4.511, 5.677, 18.912], [9.423, 1.162, 24.678], [5.918, 1.163, 24.681], [5.915, 10.293, 23.208], [2.132, 9.22, 19.508], [4.164, 1.201, 22.724], [5.653, 10.592, 17.77], [0.67, 3.925, 22.919], [4.161, 7.703, 24.302], [2.418, 5.042, 23.205], [0.444, 1.953, 20.722], [0.669, 1.203, 22.72], [0.664, 9.177, 22.912], [5.921, 3.605, 24.728], [2.41, 8.856, 24.732], [8.621, 2.886, 16.406], [3.342, 10.887, 18.638], [10.754, 2.895, 18.874], [4.169, 2.456, 24.308], [7.668, 10.702, 19.033], [9.359, 10.709, 20.899], [6.888, 3.339, 14.518], [2.42, 3.605, 24.735], [5.915, 8.853, 24.73], [3.938, 1.039, 15.98], [6.03, 5.172, 21.041], [7.662, 7.706, 24.297], [2.075, 10.77, 14.194], [7.66, 6.451, 22.712], [4.177, 7.127, 17.482], [9.416, 10.293, 23.204], [0.67, 2.454, 24.308], [9.485, 5.751, 21.035], [7.439, 5.561, 18.843], [7.7, 1.519, 20.667], [7.672, 3.926, 22.914], [9.411, 8.855, 24.729], [5.483, 2.57, 20.212], [2.43, 5.367, 21.047], [2.413, 10.293, 23.205], [4.163, 9.176, 22.918], [9.709, 10.264, 14.917], [0.794, 11.015, 19.158], [2.414, 6.413, 24.679], [9.419, 3.606, 24.735], [2.449, 7.838, 21.014], [0.664, 7.707, 24.302], [1.357, 4.534, 14.838], [3.807, 8.88, 13.969], [7.859, 5.598, 15.821], [5.306, 6.444, 15.685], [9.878, 6.699, 18.114], [8.044, 7.386, 12.466], [0.437, 2.17, 13.947], [2.503, 2.258, 14.893], [9.63, 5.954, 13.213], [7.368, 10.853, 15.691], [1.964, 7.044, 18.529], [1.164, 0.448, 11.374], [5.89, 10.543, 20.982], [1.146, 6.615, 12.059], [3.075, 5.77, 16.485], [9.517, 4.138, 14.49], [3.966, 3.565, 15.043], [10.742, 8.474, 20.139], [10.045, 9.081, 12.566], [5.916, 4.734, 15.186], [4.112, 8.395, 19.213], [5.899, 3.626, 17.147], [0.72, 9.02, 17.692], [7.425, 1.683, 17.231], [7.606, 2.761, 18.914], [10.581, 10.833, 13.136]]}, "run_times": ["melt and quench of 2 cells with the learned potential PET-MAD, 64 runs (170 atoms): 2,102 to 7,234 s each on 4 vCPUs (AMD EPYC, Intel Xeon).", "r²SCAN relaxation, 128 runs (170 atoms): 391 to 4,549 s each on 16 vCPUs (AMD EPYC, Intel Xeon).", "HSE06 single point, 4 runs (170 atoms): 601 to 2,364 s each on 16 vCPUs (AMD EPYC, Intel Xeon)."]}